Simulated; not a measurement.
{"formula": "Ti6C4P", "space_group": "Cmcm", "property": "Bader charges", "method": {"name": "r²SCAN, with Bader's analysis of the density", "program": "our DFT code", "known_error": "In our tests on over 100 crystals, our DFT code's and VASP's mean charges of an element differed by 0.01 e in the median, and by about 0.3 e at most, in perchlorates, where our DFT code's match a calculation with all the electrons."}, "notes": ["Sites are numbered by element in the order of the structure's list, and are given only where an element's atoms differ by 0.05 e or more.", "A Bader charge is not an oxidation state: in a salt it's usually smaller, and in an alloy it also counts how the atoms share the space.", "Our own script averages the atoms' charges, and gives any maximum of the density on a bond between two like atoms of a non-metal or metalloid to those atoms.", "Electrons between the atoms, as in an electride, count as an atom's unless the density has a maximum there."], "structure": {"cell": {"a": 3.144, "b": 10.198, "c": 15.937}, "sites": [["Ti", "4a", 0, 0, 0], ["Ti", "4c", 0, 0.156, 0.25], ["Ti", "8f", 0, 0.2742, 0.5782], ["Ti", "8f", 0, 0.4622, 0.1525], ["C", "8f", 0, 0.0911, 0.124], ["C", "8f", 0, 0.3614, 0.0409], ["P", "4c", 0, 0.8378, 0.25]], "relaxed_in": "r²SCAN", "starting_structure": "a calculated one from the Alexandria database"}, "values": {"mean_charges_e": {"Ti": 1.58, "C": -1.94, "P": -1.73}, "charges_of_unlike_sites_e": {"Ti1": 1.75, "Ti2": 1.32, "Ti3": 1.72, "Ti4": 1.5}, "mean_basin_volumes_Å3": {"Ti": 9.0, "C": 13.1, "P": 21.3}}, "ground_state": {"method": "r²SCAN", "program": "our DFT code", "energy_above_hull_meV_per_atom": 0, "magnetic_order": "none"}, "run_times": {"this_property": ["Our DFT code, r²SCAN single point with Bader charges (22 atoms, 384 k-points): 23 s on 16 vCPUs (AMD EPYC)."]}}